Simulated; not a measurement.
{"formula": "RbGe3P3", "space_group": "Pmc2_1", "property": "orbital make-up of the electronic states", "method": {"name": "r²SCAN+rVV10, with Löwdin's projections of the states", "program": "our DFT code", "known_error": "In our tests on 61 crystals, our DFT code and VASP agreed within 0.05 eV on a centre and 1 point on a share nine times in ten, but another choice of orbitals often changes a share by 10 to 60% of itself, and typically moves a centre by 0.1 eV, or by 0.3 for an early metal's d and 0.7 for a metal's p."}, "notes": ["Our DFT code projects the states on free atoms' orbitals, made orthogonal by Löwdin's method, and our own script averages over energy, so counts and shares are approximate.", "A shell's centre is the mean energy of the middle 80% of its filled states, over all its element's atoms, and its marks are the means around their 10% and 90% points. Its count includes its share of the bonds, so a formally empty shell has one too.", "Energies are from the valence-band top, and states are counted down to −17 eV. A shell may have gaps between its marks, so its centre is a mean and needn't be a level. Weight in a distant band can pull a mark far out, and the centre too.", "The shares of the highest filled and the lowest empty state are means over any states that are degenerate with them. Those within 0.3 eV can differ, since a flatter band nearby can outweigh that state.", "The rest of the states lies in shells that aren't named, such as most elements' outer s, or in no orbital, as between the atoms. Most metals' empty p shells aren't projected on, so their neighbours' counts and shares take in part of that weight.", "These states are calculated without spin–orbit coupling, which would split Rb 4p.", "The remaining notes are on the crystal's structure and ground state.", "The gap in r²SCAN+rVV10 is typically 20 to 30% too narrow, by our tests."], "caution": "The crystal's structure or ground state is in some doubt; see the notes after the results.", "values": {"filled_shells": {"Rb 4p": {"electrons_per_atom": 6.0, "centre_eV": -11.51, "lower_mark_eV": -12.0, "upper_mark_eV": -11.1}, "Ge 4s": {"electrons_per_atom": 1.4, "centre_eV": -8.31, "lower_mark_eV": -12.7, "upper_mark_eV": -2.7}, "Ge 4p": {"electrons_per_atom": 2.5, "centre_eV": null, "lower_mark_eV": null, "upper_mark_eV": -0.7}, "P 3p": {"electrons_per_atom": 3.7, "centre_eV": -2.83, "lower_mark_eV": -7.4, "upper_mark_eV": -0.9}}, "shares_within_0.3_eV_of_the_valence_band_top_percent": {"Ge 4p": 52, "P 3p": 33, "Ge 4s": 9, "the rest": 6}, "shares_within_0.3_eV_of_the_conduction_band_bottom_percent": {"P 3p": 45, "Ge 4s": 26, "Ge 4p": 7, "the rest": 22}, "shares_of_the_highest_filled_state_percent": {"Ge 4p": 51, "P 3p": 37, "Ge 4s": 8, "the rest": 5}, "shares_of_the_lowest_empty_state_percent": {"P 3p": 47, "Ge 4s": 27, "Ge 4p": 3, "the rest": 23}}, "structure": {"cell": {"a": 3.645, "b": 9.448, "c": 10.703}, "sites": [["Rb", "2a", 0, 0.112, 0], ["Ge", "2a", 0, 0.2477, 0.3007], ["Ge", "2a", 0, 0.5061, 0.3624], ["Ge", "2b", 0.5, 0.3474, 0.5911], ["P", "2a", 0, 0.3017, 0.7217], ["P", "2b", 0.5, 0.1804, 0.4331], ["P", "2b", 0.5, 0.4311, 0.9942]], "relaxed_in": "r²SCAN+rVV10", "starting_structure": "a calculated one, made by putting other elements into a structure from the Materials Project or the Crystallography Open Database and relaxing it with the learned potential PET-OMat"}, "ground_state": {"method": "r²SCAN+rVV10", "program": "our DFT code", "energy_above_hull_meV_per_atom": 16, "magnetic_order": "none"}, "notes_on_the_results": {"notes": ["Part of Ge 4p lies far down, among the s bands, which pull its lower mark down to −10.7 eV, and can pull its centre too, which comes out at −3.84 eV, so neither is given as a value.", "The highest energy at which Rb 4p holds most of the states is −11.16 eV, with no empty range between that and the next filled states.", "The remaining notes are on the crystal's structure and ground state.", "The crystal lies 16 meV per atom above another structure of this formula, one built by analogy with a form of RbGe₃As₃, in space group Pnma."]}, "run_times": {"this_property": ["Our DFT code, r²SCAN+rVV10 single point with density of states (14 atoms, 63 k-points, 540-point k-mesh for the density of states): 1.8 min on 16 vCPUs (Intel Xeon)."]}}